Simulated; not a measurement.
{"fragment": "C", "formula": "C", "covered_by": "CO*, 10 in the cell, or 9.9 a nm²", "face": "Rh(111)", "about": "Part of a network of reactions for the thermal atomic layer deposition of Rh on itself. The slab was cut from the crystal at rev-vdW-DF2's lattice (a = 3.811 Å), and is 6.6 Å thick, with its lowest 50% of atoms held. In rev-vdW-DF2's tests of this slab with Cl, CO and an adatom, a finer k-mesh than the energies' moved an energy of adsorption by up to 0.01 eV (0.6%), a wider cell (where the site was the same) by 0.04 eV (2.1%), and more held layers by 0.06 eV (3.0%), where the percentages are of those energies' mean size. The clean slab has no moment in rev-vdW-DF2, but r²SCAN+rVV10 has a magnetic state that is 3 meV an atom lower, which isn't used.", "method": "Plane-wave PAW DFT in our DFT code. rev-vdW-DF2 made the structures and vibrations, from starts that learned potentials proposed, and r²SCAN+rVV10, optB88-vdW and RPBE are single points on those structures. optB88-vdW is close kin to rev-vdW-DF2, so their agreement shows little. RPBE has no dispersion, so it binds large fragments too weakly, to the slab and to each other. A star marks what is adsorbed. Energies are electronic, with no zero-point energy unless they say so. PET-MAD ran with D3 dispersion. The slab is Rh64, with its lowest 32 atoms held, in a cell of 1.01 nm² by 22.5 Å, with a dipole correction. Its k-mesh is 2×2 shifted for structures and 3×3 shifted for energies, which are extrapolated from a Gaussian smearing of 0.2 eV. Each energy had a search for lower electronic states. rev-vdW-DF2's also tested for a magnet, and the other methods have spin only where it found one. In a bond or a structure the slab's atoms are marked (s) and the layer's (l), and z is from the slab's highest atom under the layer alone. Atoms count as bonded within 1.22 times the sum of their covalent radii plus 0.1 Å, and hollows of different stacking aren't told apart. Wavenumbers are with the slab held still, so by the reduced mass the stretch of a bond to one of its atoms is too low, by up to about half where that atom is much the lighter. The layer is held still too, so the stretch of a heavy atom's bond to one of its light atoms can be several times too low. The layer's copies are spectators, and whatever the equation names is added to them. Every structure has that same count, which stay whole on the slab but are arranged anew, and its energy is taken against the layer alone, as its own search arranged it, which needn't be the lowest way. What is added can squeeze the spectators into the rest of a small cell, which can cost more than on a wide face at this coverage. Only a metal atom that is added, bare or in a complex, may bond to spectators, and not if one of its ligands is their like. Any other bond to one counts as another species, and so as another step. Whether such a layer would form, or last at a process's temperature, isn't tested here.", "the_layer_alone_in_rev-vdW-DF2": {"copies_by_their_bonds": {"C to 3 Rh": 6, "C to 2 Rh": 2, "C to 1 Rh": 2}}, "known_errors": ["Against 9 binding energies of H, O and small molecules on Ru, Rh and Ir, derived from measurements, the mean absolute error was 0.33 eV (29% of the mean size) in rev-vdW-DF2, 0.49 (43%) in r²SCAN+rVV10, 0.33 (29%) in optB88-vdW and 0.29 (25%) in RPBE. In rev-vdW-DF2, all of them were too strong. RPBE's error is mostly that of NH₃ and two alkanes, which it binds too weakly or not at all. In rev-vdW-DF2, 7 differences between them of over 0.2 eV (0.61 on average) were 25% off, and 100% had the right sign. So rev-vdW-DF2 missed our pass mark (0.2 eV and 25%, with differences under 50% off and 85% right in sign). Trends between faces are barely tested. No measured case had a halogen, a precursor or a large ligand, or was on Mo or a compound.", "That check is of clean faces. Among spectators only two values were checked, water's binding among O on Ru and CO's barrier to burning among O on Rh (with 0.44 of a layer, against the measured 0.5), and the mean absolute error was 0.18 eV (20% of the mean size) in rev-vdW-DF2, 0.33 (37%) in r²SCAN+rVV10, 0.18 (21%) in optB88-vdW and 0.27 (30%) in RPBE. These are too few for a pass.", "A lower arrangement may exist. A fragment that is no step's reactant has seldom had such a start.", "Of 161 random states and tops on covered faces, a search twice as long from another seed found one lower by over 0.1 eV for 29 (18%), by 1.12 eV at most, and only a higher one for 25. It found one for 1 of the 2 that had none.", "In 14 random cases with no spin in the narrower cells, VASP's r²SCAN+rVV10 gave the saddles' heights over their two ends within 0.008 eV of this program's on average (1.0% of their mean size), and 0.04 eV at worst."], "search": "The learned potential PET-MAD relaxed 72 starts, and then 48 changes to the lowest. Some were set aside, as a spectator broke up (11 starts); it bonded to a spectator (6 starts). Another learned potential relaxed the lowest again. DFT relaxed 4 of the proposed structures.", "reaction": "CH4(g) → C* + 2 H2(g)", "its_energy_eV": {"covered": {"rev-vdW-DF2": 2.15, "r²SCAN+rVV10": 2.14, "optB88-vdW": 2.15, "RPBE": 2.59, "range": "0.45 eV, 20% of their mean size (0.01 eV without RPBE)", "signs": "agree"}, "clean": {"rev-vdW-DF2": 1.39, "r²SCAN+rVV10": 1.4, "optB88-vdW": 1.47, "RPBE": 1.76}}, "rise_from_the_clean_face_eV": {"rev-vdW-DF2": 0.76, "r²SCAN+rVV10": 0.74, "optB88-vdW": 0.69, "RPBE": 0.82, "range": "0.13 eV, 17% of their mean size (0.07 eV without RPBE)", "signs": "agree"}, "in_rev-vdW-DF2": {"bonded": "C to 3 Rh", "bonded_on_the_clean_face": "C to 3 Rh", "bonds_to_the_slab_Å": {"C1–Rh(s)": [1.89, 1.89, 1.89]}, "bader_charge_e": -0.34, "work_function_eV": {"the_layer_alone": 7.07, "with_it": 6.95}, "wavenumbers_cm-1": "516 520 561", "to_the_nearest_spectators_Å": ["C1–C(l) 3.15", "C1–C(l) 3.15", "C1–C(l) 3.15"], "structure_Å": "C1 0.00 0.00 0.85; Rh(s) -1.39 -0.81 -0.15; Rh(s) 1.39 -0.80 -0.15; Rh(s) 0.01 1.61 -0.15; C(l) -2.61 1.51 1.77; C(l) -0.01 -3.01 1.79; C(l) 2.60 1.51 1.79"}, "run_times": ["a search for a fragment's layers with the learned potential PET-MAD (104 atoms): 1,546 s on 16 vCPUs (AMD EPYC).", "anneals by molecular dynamics, and relaxations with a learned potential, and not DFT (84 atoms): 80 s on one shared H100.", "relaxations with a learned potential, and not DFT, 2 runs (84 to 85 atoms): 2 to 3 s each on one shared H100.", "rev-vdW-DF2 relaxation of a slab in our DFT code, 8 runs (84 to 85 atoms): 51 to 189 s each on 16 vCPUs (AMD EPYC, Intel Xeon).", "rev-vdW-DF2 single point on a slab in our DFT code, with a search for lower electronic states, 4 runs (84 to 85 atoms): 41 to 341 s each on 16 vCPUs (AMD EPYC, Intel Xeon).", "a search for a fragment's poses with the learned potential PET-MAD (65 atoms): 41 s on 16 vCPUs (AMD EPYC).", "a search for a fragment's poses among spectators with the learned potential PET-MAD (85 atoms): 402 s on 16 vCPUs (Intel Xeon).", "r²SCAN+rVV10 single point on a slab in our DFT code, with a search for lower electronic states, 2 runs (84 to 85 atoms): 127 to 170 s each on 16 vCPUs (AMD EPYC).", "optB88-vdW single point on a slab in our DFT code, with a search for lower electronic states, 2 runs (84 to 85 atoms): 64 to 74 s each on 16 vCPUs (AMD EPYC).", "RPBE single point on a slab in our DFT code, with a search for lower electronic states, 2 runs (84 to 85 atoms): 76 to 97 s each on 16 vCPUs (Intel Xeon).", "rev-vdW-DF2 force constants of an adsorbate by finite differences in our DFT code (85 atoms): 200 s on 16 vCPUs (Intel Xeon)."]}